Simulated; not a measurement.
{"material": "amorphous Al₃₁Ti₂₄B₂₃Si₂₂ oxide", "nominal_atomic_percent": {"Al": 11.36, "B": 8.42, "O": 63.37, "Si": 8.06, "Ti": 8.79}, "how_its_cells_were_made": "The learned potential PET-MAD-S 1.6 cooled 6 melts of about 100 atoms (starting temperature 3600 to 4200 K) at 99 to 120 K/ps, with its pressure corrected to DFT's, to 45% of their starting temperature, and then to 300 K in a few ps. VASP, in r²SCAN+rVV10 without spin, then relaxed each glass's atoms and volume at 0 K. Springs kept the hot anions from pairing. So fast a quench leaves more disorder than a real glass has, and the composition may really crystallise or unmix.", "caution": "Some of these results are doubtful; see the notes after them.", "cell": "Number 1 of 6. One cell's values scatter about the glass's.", "atoms_in_the_cell": {"Al": 11, "B": 9, "O": 64, "Si": 8, "Ti": 9}, "structure": {"method": "A learned potential's quench, last relaxed in r²SCAN+rVV10 by our DFT code.", "cubic_cell_side_angstrom": 11.019, "positions_angstrom": {"Al": [[6.82, 6.12, 2.93], [7.95, 1.98, 5.99], [0.23, 4.95, 9.77], [9.46, 8.23, 5.45], [9.45, 9.8, 1.33], [9.5, 5.06, 1.58], [0.47, 2.16, 8.23], [10.1, 1.39, 0.02], [2.75, 3.52, 10.96], [2.65, 4.1, 8.05], [0.54, 10.72, 6.08]], "B": [[3.65, 3.06, 4.63], [5.95, 1.92, 1.82], [4.69, 4.8, 1.62], [7.87, 9.82, 3.45], [0.13, 6.67, 3.68], [0.33, 7.8, 8.86], [7.95, 5.31, 9.36], [9.86, 9.91, 9.62], [5.81, 8.94, 2.62]], "O": [[10.72, 8.92, 9.4], [1.94, 2.63, 7.47], [8.95, 10.38, 8.7], [10.41, 1.18, 1.79], [3.69, 8.08, 6.9], [0.23, 1.76, 9.87], [6.51, 9.85, 3.32], [10.93, 9.41, 2.08], [8.68, 5.28, 8.21], [2.3, 9.81, 2.82], [3.23, 7.33, 1.19], [3.62, 2.2, 10.23], [4.42, 0.87, 7.96], [9.15, 3.56, 2.5], [7.46, 4.17, 9.95], [2.11, 1.14, 2.33], [7.39, 5.9, 4.51], [4.09, 4.13, 5.38], [6.3, 7.69, 2.32], [10.74, 7.34, 4.75], [9.02, 2.21, 4.52], [6.32, 5.56, 6.85], [0.11, 6.6, 9.36], [8.55, 10.72, 2.59], [2.15, 10.66, 6.58], [2.71, 5.72, 7.49], [1.64, 3.42, 1.25], [3.8, 7.82, 4.28], [6.0, 7.87, 5.62], [0.24, 0.09, 4.43], [0.67, 3.04, 3.75], [10.67, 0.82, 7.21], [3.29, 10.19, 0.1], [6.38, 2.71, 5.92], [4.0, 4.61, 0.6], [6.93, 1.81, 2.77], [8.09, 0.29, 6.34], [8.69, 2.77, 7.33], [8.56, 8.97, 4.17], [10.16, 9.6, 6.42], [6.22, 1.95, 9.48], [5.41, 5.1, 2.61], [1.24, 8.02, 7.84], [5.68, 8.18, 10.78], [4.86, 1.12, 1.82], [4.44, 3.52, 8.17], [1.32, 6.93, 3.07], [10.79, 3.89, 8.32], [7.69, 6.51, 9.91], [4.61, 10.09, 5.53], [10.38, 5.58, 3.14], [8.39, 7.36, 6.48], [7.94, 5.92, 1.59], [6.14, 2.89, 0.86], [3.22, 3.34, 3.35], [10.26, 4.71, 0.12], [9.86, 10.61, 10.83], [8.44, 1.97, 0.13], [4.6, 9.32, 2.12], [3.62, 1.79, 5.1], [3.25, 7.59, 9.41], [1.93, 4.37, 9.69], [8.42, 8.61, 0.68], [9.93, 4.5, 5.85]], "Si": [[9.31, 10.81, 7.21], [4.51, 8.47, 5.59], [4.65, 2.05, 9.02], [2.71, 7.28, 7.9], [9.47, 4.15, 7.39], [1.88, 2.75, 2.66], [7.13, 2.74, 10.58], [7.07, 6.69, 5.9]], "Ti": [[10.14, 3.87, 4.15], [8.72, 1.72, 2.73], [0.65, 10.88, 2.76], [2.76, 7.99, 2.81], [5.43, 4.02, 6.58], [3.56, 10.86, 1.72], [3.7, 0.43, 6.33], [3.9, 8.39, 10.89], [7.21, 7.4, 0.38]]}}, "density": {"method": "The volume that VASP's r²SCAN+rVV10 gave after the learned potential's quench.", "known_error": "It was 4% from the measured density (root mean square) in 45 oxide glasses and dense films.", "g_per_cm3": 2.57}, "thermal_conductivity": {"method": "Calculated by the harmonic theory of Allen and Feldman, in r²SCAN+rVV10 without spin, by our plane-wave PAW DFT code. That relaxed the cell's atoms again at its volume, to 0.003 eV/Å, and found its force constants by perturbation theory, at 500 eV and Γ. They were interpolated to 4×4×4 wavevectors, with the long-ranged forces of the Born charges. A mode's diffusivity sums its couplings to the others by the heat flux, and we gave that sum's delta function a Gaussian's standard deviation of 1.4 meV, which is four spacings of the lower half of the modes. The modes have Bose–Einstein statistics, and the structure is frozen at every temperature. Anharmonicity, the long free paths of sound waves, any electrons' heat and a film's interfaces are left out.", "known_error": "It usually reads low, and it failed its check on films. For about 55 bulk oxide glasses at room temperature, it gave a median 0.8 of the measured value, and 0.65 to 1.1 for eight in ten. About a quarter of those were measured as diffusivities, which we multiplied by our own heat capacities. For 19 oxide and nitride films the median was 0.8 too, but that range was 0.5 to 1.6, and it predicted the changes between one laboratory's films no better than assuming none. In–Zn and In–Ga–Zn oxides read 0.45 to 0.75, and no oxide of Hf or Zr could be checked. Other temperatures are nearly unchecked, and the cold values can be much lower still, as Si₃N₄'s was at 100 K.", "cautions": ["Some of these results are doubtful; see the notes after them."], "at_300_k_w_per_m_k": 0.874, "along_x_y_and_z_at_300_k_w_per_m_k": [0.958, 0.772, 0.892], "by_temperature_w_per_m_k": {"100 K": 0.455, "150 K": 0.618, "200 K": 0.73, "250 K": 0.813, "300 K": 0.874, "400 K": 0.958, "500 K": 1.01, "600 K": 1.04}, "notes_on_the_results": {"cautions": ["In this cell, some interpolated modes away from Γ are imaginary, and are left out."]}}, "dielectric_response": {"method": "Perturbation theory in r²SCAN+rVV10 by our DFT code, on a shifted 2×2×2 mesh, with the ions' part from the harmonic modes at Γ. One soft mode can dominate that part in a cell.", "known_error": "These weren't themselves checked against measurements. In 356 oxide cells both constants were a median 2% above those of a method in VASP, whose static constant erred by about 25% against measured oxides. That one was 1.6 to 1.8 times too high for five of nine films with much La or Zr, and only 0.4 to 0.6 of the four highest measured constants, those of Nb₂O₅, SrTa₂O₆, LaLuO₃ and a bismuth borate.", "electronic_dielectric_constant": 2.81, "static_dielectric_constant": 6.61, "mean_born_charges_e": {"Al": 2.81, "B": 2.49, "O": -1.84, "Si": 3.54, "Ti": 3.99}}, "notes_on_the_results": {"caution": ["In this cell, as last relaxed in r²SCAN+rVV10 by our DFT code, boron has only two neighbours within 2 Å at 1 of 9 sites. The learned potential's fast quench often leaves such atoms, which a real glass needn't have. In r²SCAN+rVV10, cells with them typically have a harmonic mode at 1,800 to 2,100 cm⁻¹, which cells without them lack."]}, "run_times": ["r²SCAN+rVV10 relaxation, perturbation theory with a field and Allen–Feldman sums in our DFT code (101 atoms): 584 s on 16 vCPUs (AMD EPYC)."]}